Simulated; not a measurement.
{"formula": "MgBe2Te3", "space_group": "Cc", "property": "point defect", "of": {"defect": "Li on Mg's site"}, "method": {"name": "r²SCAN+rVV10 supercell at one k-point, searched from several starting structures in PBEsol, corrected for its size, and set against HSE06's band edges", "program": "VASP 6.6.1, with our DFT code for the band edges and the permittivity, and pydefect 0.10.1 for the correction", "known_error": "Twenty-four acceptors' levels were 0.26 eV from measured ones on average, and mostly too deep; formation energies were 0.5 eV off for Schottky and Frenkel pairs, nearly all in halides, and a like calculation of neutral oxygen vacancies was 0.8 eV off."}, "notes": ["Charges from +1 to −1 were calculated, in a supercell of 48 atoms whose images lie 11.0 Å apart. There, at one mean-value k-point, away from Γ, VASP relaxed eight defect structures with PBEsol, and then, with r²SCAN+rVV10, the best at each charge that the defect held. A relaxation stops, often at its first step in the second functional, once it is predicted to gain under 4 meV more in the first or 8 meV in the second, and that gain is counted. One that runs out of steps may have up to 50 meV left. The size correction (after Kumagai and Oba) uses a static permittivity of 8.2 to 8.3 by axis.", "The remaining notes are on the crystal's structure and ground state.", "The gap in r²SCAN+rVV10 is typically 20 to 30% too narrow, by our tests.", "With spin–orbit coupling a gap in r²SCAN+rVV10 is usually too narrow, so it needn't be nearer the real one than the gap without."], "caution": "Some of these results are doubtful; see the notes after them.", "values": {"host_band_gap_eV": 2.76, "stable_charges": [0, -1], "transition_levels": [{"charges": "0/-1", "above_valence_band_eV": 0.09, "below_conduction_band_eV": 2.67, "kind": "shallow acceptor"}], "formation_energy_with_fermi_level_at_valence_band_top_eV": {"0": 1.1, "-1": 1.19}, "formation_energy_with_fermi_level_in_mid_gap_eV": -0.19, "growth_for_these_energies": {"favours_the_defect": "most", "chemical_potentials_from_elements_at_0_K_eV": {"Li": -1.72, "Mg": -1.97}, "in_equilibrium_with": ["the phases into which the crystal would decompose, in its place", "solid MgTe from the Materials Project", "solid Li₂Te from the Materials Project", "solid MgTe₂ from the Materials Project"]}}, "structure": {"cell": {"a": 7.219, "b": 12.614, "c": 7.152, "beta": 108.58}, "sites": [["Mg", "4a", 0, 0.0862, 0], ["Be", "4a", 0.0011, 0.4165, 0.9937], ["Be", "4a", 0.497, 0.2427, 0.9929], ["Te", "4a", 0.3554, 0.3986, 0.0976], ["Te", "4a", 0.3602, 0.233, 0.6262], ["Te", "4a", 0.4034, 0.08, 0.1295]], "relaxed_in": "r²SCAN+rVV10", "starting_structure": "a calculated one from the Alexandria database"}, "ground_state": {"method": "r²SCAN+rVV10", "program": "our DFT code", "energy_above_hull_meV_per_atom": 45, "magnetic_order": "none"}, "notes_on_the_results": {"notes": ["Aligned by the mean electrostatic potential, HSE06's valence-band top lies 0.28 eV below r²SCAN+rVV10's, and its conduction-band bottom 0.11 eV above r²SCAN+rVV10's, whose gap is 2.37 eV with the supercell's settings. These values leave out spin–orbit coupling, which narrows the ground state's gap by 0.26 eV. Unless it is said below, a deep level stays put while those edges move, so its depth changes by that edge's shift.", "The level (0/−1) is shallow: no deeper state of its hole was found by a search that began in PBEsol, and a hydrogen-like model with a calculated band mass of 0.44 free-electron masses binds it by roughly 0.088 eV.", "At a charge of −1, it has 4 Te at 2.65 to 2.69 Å, where Mg had 4 Te at 2.74 to 2.76 Å.", "These energies put the crystal 45 meV per atom above its competing phases of other formulas, so it is taken as level with them, which narrows the chemical potentials' range or fixes them.", "With the Fermi level less than 1.57 eV below the conduction-band bottom its energy is below zero, so it would form until it had pushed the Fermi level back.", "Only the nearest neighbours are listed, so longer bonds may be left out. HSE06 often makes so wide a gap too narrow, by a few tenths of an eV or, in the widest, by over 2 eV, so levels may lie further from one edge or both than is given, and one just inside the true gap may be missed. The edges' error also passes into the formation energies of charged states, and of those with a shallow or localised carrier."]}, "run_times": {"this_property": ["Our DFT code, r²SCAN single point, 2 runs (12 atoms): 15 s (36 k-points) and 30 s (135 k-points) on 4 vCPUs (AMD EPYC).", "Our DFT code, r²SCAN single point with band energies (12 atoms, 36 k-points, bands at 79 k-points): 15 s on 16 vCPUs (AMD EPYC).", "Our DFT code, r²SCAN single point with band energies, 2 runs (12 atoms, 36 k-points): 17 s (bands at 8 k-points) and 21 s (bands at 20 k-points) on 4 vCPUs (AMD EPYC).", "Our DFT code, HSE06 single point with band energies (12 atoms, 36 k-points, bands at 1 k-point): 4.2 min on 16 vCPUs (Intel Xeon).", "Our DFT code, r²SCAN single point with band energies (12 atoms, 4×4×4 k-mesh, bands at 4 k-points): 16 s on 4 vCPUs (Intel Xeon 6975P-C).", "Our DFT code, r²SCAN DFPT Γ-point phonons, permittivity and Born charges with their ground state (12 atoms, 60 k-points, further k-points of its own for the field's response): 6.7 min on 4 vCPUs (Intel Xeon Platinum 8488C).", "pydefect, finite-size charge corrections, 7 runs: 2 s each on 4 vCPUs (AMD EPYC), summing to 14 s.", "Its runs, timed or not, include those on the perfect crystal, and any on an element, but not those behind its hull of competing phases."]}}